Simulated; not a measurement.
{"material": "amorphous Hf₄₉Si₃₉Zr₁₂ oxide", "family": "amorphous high-κ oxides", "design": {"base": "Hf", "second": "Zr", "second_percent": 12, "third": "Si", "third_percent": 39, "fourth": null, "fourth_percent": 0, "nitrogen": 0}, "nominal_atomic_percent": {"Hf": 16.33, "O": 66.67, "Si": 13.0, "Zr": 4.0}, "method": "One cell of this glass, which learned potentials quenched from the melt and DFT then relaxed. One cell's values scatter about the glass's. Springs kept the hot anions from pairing. So fast a quench leaves more disorder than a real glass has, and the composition may really crystallise or unmix. VASP then calculated the cells in r²SCAN+rVV10 at one k-point, without spin. A cell counts as relaxed if no force is over 0.15 eV/Å. A learned potential proposes how the ions follow a strain or a field, and directions in which it slides are pinned. That can leave one cell's modulus a fifth too high. The moduli are Voigt's averages, an upper bound. Neighbours are counted within 1.32 times the cation's usual distance to its three nearest anions, and their means are over the cations. The mean bond length averages each kind of bond's median. The formation energy is from the elements' crystals and molecules, whose runs had their own cutoff and k-meshes, with no correction. The electrons' responses are plain r²SCAN's. The spectrum is of independent electrons on a finer mesh, with the empty bands raised by HSE06's shift. Tauc's line is fitted where α is 30,000 to 200,000 per cm, and no gap is given where it ends well below the cells' lowest transitions. The index is at 633 nm, from ε∞ in a finite field, with that spectrum's dispersion.", "check_against_measurements": {"summary": "Against measurements on dense films and bulk glasses of oxides and oxynitrides, this method's mean error, and its root-mean-square error in a change, were: density 1% low and 5% (45 cases); Young's modulus 18% low and 21% (29 cases); index 1% high and 3% (34 cases); dielectric constant κ 3% low and 37% (76 cases); Tauc gap 13% low and 23% (31 cases, and 1 with no value). Over amorphous materials of all sorts, they were 1% high and 2% for 50 bond lengths, and 1% high and 13% for 53 coordination numbers. No formation energy or thermal conductivity was compared.", "properties": {"density": {"bar": "met", "least_change_taken_as_resolved": "12%"}, "Young's modulus": {"bar": "missed, with an error in a change of 21% (23% among films), against a bar of 11% and 64% for predicting no change", "least_change_taken_as_resolved": "26%"}, "refractive index": {"bar": "missed, with an error in a change of 4.1% among films, against a bar of 3.5% and 19% for predicting no change", "least_change_taken_as_resolved": "7%"}, "dielectric constant κ": {"bar": "missed, with an error in a change of 37% (45% among films), against a bar of 15% and 90% for predicting no change", "least_change_taken_as_resolved": "57%"}, "Tauc gap": {"bar": "missed, with an error in a change of 23%, against a bar of 9% and 39% for predicting no change", "least_change_taken_as_resolved": "26%"}, "mean bond length": {"bar": "missed, with an error in a change of 2.7% among films, against a bar of 2% and 22% for predicting no change", "least_change_taken_as_resolved": "4%"}, "mean coordination number": {"bar": "missed, with an error in a change of 13% (15% among films), against a bar of 10% and 69% for predicting no change", "least_change_taken_as_resolved": "17%"}}}, "atoms_in_the_cell": {"Hf": 17, "O": 68, "Si": 13, "Zr": 4}, "density_g_per_cm3": 6.045, "youngs_modulus_gpa": 99.936, "mean_coordination": 5.324, "mean_bond_length_angstrom": 1.972, "formation_energy_ev_per_atom": -3.408, "bulk_modulus_gpa": 91.645, "shear_modulus_gpa": 37.905, "failures": [], "structure_from_the_learned_potential": {"cubic_cell_side_angstrom": 11.052, "positions_angstrom": {"Hf": [[3.198, 1.566, 1.621], [6.322, 6.645, 10.476], [3.182, 8.881, 0.791], [4.834, 10.675, 3.858], [5.525, 6.931, 5.12], [4.595, 1.274, 7.525], [0.993, 10.989, 7.837], [0.318, 8.663, 2.959], [3.542, 4.945, 0.025], [9.336, 6.465, 1.135], [8.828, 3.625, 3.445], [0.629, 0.114, 0.199], [0.84, 3.484, 2.789], [9.594, 6.942, 5.105], [7.509, 4.59, 6.557], [6.253, 8.437, 2.181], [9.023, 0.056, 2.326]], "O": [[9.637, 5.116, 8.321], [10.608, 2.754, 4.243], [2.418, 9.619, 7.463], [4.185, 10.749, 5.808], [9.791, 8.065, 10.933], [7.728, 4.873, 2.228], [9.829, 10.172, 4.044], [9.326, 7.317, 3.186], [8.771, 1.048, 8.727], [4.017, 3.427, 7.965], [6.243, 1.965, 6.64], [9.018, 8.591, 5.974], [1.27, 4.551, 4.717], [3.309, 0.641, 3.339], [7.486, 7.336, 0.993], [9.231, 3.202, 10.109], [4.674, 5.589, 9.37], [0.025, 10.111, 6.374], [7.234, 4.366, 8.533], [0.281, 6.985, 1.829], [6.156, 1.064, 4.103], [2.864, 5.782, 7.289], [0.964, 3.729, 7.773], [8.692, 0.225, 6.223], [1.862, 4.828, 1.457], [5.867, 6.494, 3.098], [5.08, 1.21, 1.045], [11.004, 5.71, 10.799], [0.174, 5.924, 6.552], [8.203, 5.604, 10.542], [6.186, 8.087, 9.152], [7.081, 3.54, 4.791], [2.522, 6.839, 0.288], [9.277, 4.855, 5.235], [3.276, 2.99, 10.988], [2.189, 8.72, 2.646], [4.502, 2.949, 5.124], [5.25, 3.992, 2.936], [3.811, 9.231, 9.96], [7.422, 6.456, 5.659], [4.102, 8.023, 6.151], [5.032, 7.682, 0.635], [7.213, 1.72, 10.752], [5.026, 10.092, 7.906], [0.473, 7.642, 8.867], [5.837, 8.744, 4.248], [5.527, 5.116, 0.724], [10.9, 10.141, 9.404], [6.16, 10.399, 10.38], [0.552, 7.608, 4.721], [9.593, 0.818, 0.281], [4.66, 9.665, 2.082], [10.808, 10.269, 1.822], [1.175, 9.058, 0.03], [8.498, 1.878, 2.738], [2.882, 3.235, 3.092], [1.056, 1.899, 1.569], [4.933, 1.354, 9.417], [5.457, 5.352, 6.743], [8.858, 2.925, 6.75], [2.596, 1.296, 7.57], [7.482, 9.995, 2.139], [3.785, 5.534, 4.543], [10.841, 1.551, 7.048], [2.586, 10.97, 0.696], [10.229, 4.532, 2.245], [1.072, 1.294, 9.635], [2.121, 4.803, 9.668]], "Si": [[8.593, 4.516, 9.406], [3.861, 9.49, 6.814], [4.0, 3.987, 3.975], [5.292, 9.409, 9.423], [9.22, 1.4, 7.213], [4.252, 5.053, 7.84], [9.641, 10.052, 5.667], [5.819, 0.914, 10.721], [6.147, 5.127, 2.235], [6.031, 2.317, 5.074], [1.141, 6.118, 0.784], [11.026, 8.612, 10.047], [8.733, 1.658, 10.239]], "Zr": [[2.259, 2.799, 9.058], [1.923, 6.248, 5.519], [10.855, 3.673, 6.114], [0.554, 5.683, 8.647]]}}, "structure_relaxed_by_dft": {"cubic_cell_side_angstrom": 11.005, "positions_angstrom": {"Hf": [[3.188, 1.558, 1.616], [6.317, 6.598, 10.416], [3.169, 8.842, 0.771], [4.837, 10.628, 3.812], [5.509, 6.891, 5.098], [4.558, 1.246, 7.455], [0.984, 10.963, 7.803], [0.327, 8.65, 2.955], [3.543, 4.962, 0.05], [9.292, 6.426, 1.156], [8.803, 3.617, 3.458], [0.623, 0.127, 0.199], [0.84, 3.469, 2.788], [9.552, 6.913, 5.1], [7.502, 4.586, 6.562], [6.217, 8.377, 2.167], [8.97, 0.059, 2.306]], "O": [[9.557, 5.102, 8.242], [10.566, 2.727, 4.228], [2.405, 9.587, 7.437], [4.166, 10.703, 5.762], [9.734, 8.022, 10.884], [7.718, 4.851, 2.224], [9.784, 10.127, 4.016], [9.269, 7.286, 3.182], [8.727, 1.014, 8.677], [4.012, 3.418, 7.926], [6.239, 1.954, 6.638], [8.963, 8.56, 5.969], [1.272, 4.534, 4.706], [3.291, 0.633, 3.337], [7.454, 7.308, 0.981], [9.224, 3.173, 10.043], [4.66, 5.582, 9.336], [0.021, 10.086, 6.339], [7.169, 4.34, 8.536], [0.274, 6.976, 1.823], [6.151, 1.067, 4.088], [2.85, 5.768, 7.278], [0.967, 3.711, 7.771], [8.638, 0.241, 6.159], [1.859, 4.825, 1.482], [5.851, 6.439, 3.091], [5.073, 1.197, 1.06], [10.953, 5.668, 10.751], [0.188, 5.91, 6.531], [8.189, 5.559, 10.522], [6.192, 8.039, 9.091], [7.056, 3.552, 4.786], [2.503, 6.819, 0.287], [9.254, 4.834, 5.22], [3.274, 3.004, 10.983], [2.204, 8.679, 2.646], [4.485, 2.917, 5.134], [5.242, 3.935, 2.936], [3.811, 9.173, 9.898], [7.409, 6.441, 5.632], [4.044, 7.968, 6.101], [4.996, 7.598, 0.622], [7.139, 1.763, 10.636], [5.02, 10.036, 7.843], [0.478, 7.612, 8.822], [5.79, 8.699, 4.225], [5.534, 5.063, 0.717], [10.84, 10.11, 9.359], [6.15, 10.368, 10.31], [0.539, 7.587, 4.705], [9.514, 0.802, 0.28], [4.646, 9.626, 2.036], [10.766, 10.241, 1.815], [1.161, 9.024, 0.033], [8.455, 1.879, 2.734], [2.868, 3.207, 3.088], [1.044, 1.889, 1.55], [4.806, 1.324, 9.381], [5.446, 5.345, 6.72], [8.808, 2.922, 6.723], [2.569, 1.314, 7.512], [7.417, 9.96, 2.16], [3.775, 5.497, 4.526], [10.79, 1.562, 7.011], [2.586, 10.926, 0.667], [10.196, 4.533, 2.249], [1.065, 1.297, 9.584], [2.133, 4.791, 9.646]], "Si": [[8.556, 4.485, 9.368], [3.836, 9.441, 6.767], [3.985, 3.948, 3.975], [5.294, 9.36, 9.358], [9.165, 1.396, 7.169], [4.241, 5.041, 7.812], [9.589, 10.011, 5.636], [5.762, 0.921, 10.653], [6.133, 5.072, 2.229], [6.029, 2.31, 5.071], [1.127, 6.097, 0.789], [10.965, 8.581, 9.997], [8.674, 1.645, 10.178]], "Zr": [[2.289, 2.786, 9.049], [1.931, 6.255, 5.504], [10.832, 3.653, 6.102], [0.557, 5.654, 8.619]]}}, "run_times": ["melt and quench on the learned potential PET-MAD-S 1.6 (with VASP's single points, to correct its pressure), 6 runs (99 to 102 atoms): 5,709 to 7,127 s each on 4 vCPUs (AMD EPYC).", "r²SCAN+rVV10 relaxation in VASP, 6 runs (99 to 102 atoms): 304 to 971 s each on 16 vCPUs (AMD EPYC).", "r²SCAN response to a field in VASP, 4 runs (99 to 102 atoms): 1,502 to 1,985 s each on 16 vCPUs (AMD EPYC).", "r²SCAN response to a field in VASP (again, by damped steps, as the Born charges had missed their sum rule) (99 atoms): 3,483 s on 16 vCPUs (AMD EPYC).", "r²SCAN+rVV10 force constants in VASP, 4 runs (99 to 102 atoms): 409 to 1,217 s each on 16 vCPUs (AMD EPYC).", "r²SCAN+rVV10 elastic constants in VASP, 6 runs (99 to 102 atoms): 888 to 1,549 s each on 16 vCPUs (AMD EPYC, Intel Xeon).", "HSE06 levels in VASP, 4 runs (99 to 102 atoms): 180 to 236 s each on 16 vCPUs (AMD EPYC).", "r²SCAN optical spectrum in VASP, 4 runs (99 to 102 atoms): 550 to 723 s each on 16 vCPUs (AMD EPYC, Intel Xeon)."]}